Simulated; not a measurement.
{"formula": "SrGe3", "space_group": "I4/mmm", "property": "phonon-limited electrical resistivity", "method": {"name": "An attempt at harmonic phonons and their coupling to the electrons by linear response in r²SCAN, without spin–orbit coupling, and then at the Boltzmann equation, whose result our own script scales to the converged plasma energy", "program": "dft", "known_error": "In our tests, several metals that have been made had an imaginary phonon in PBEsol, and of the 48 that didn't, three had one in r²SCAN."}, "notes": ["The DFT code relaxed the crystal again in r²SCAN, where its volume is the same. Linear response gave its harmonic phonons and their coupling to the electrons, on a mesh that stands for a supercell 16 Å wide. The electrons' smearing of 0.4 eV, with which the phonons were calculated, can hide a weak charge-density wave. For the sums over the Fermi surface, the phonons and their coupling were interpolated onto a much denser mesh.", "The remaining notes are on the crystal's structure and ground state.", "A real form can lie above another if it is made at high pressure or temperature. DFT can also misrank two forms, as r²SCAN puts rutile above anatase, and hcp Co above bcc."], "caution": "Some of these results are doubtful; see the notes after them.", "values": {"resistivity_300K_microohm_cm": null}, "structure": {"cell": {"a": 7.761, "c": 12.101}, "sites": [["Sr", "4d", 0, 0.5, 0.25], ["Sr", "4e", 0, 0, 0.1719], ["Ge", "8i", 0.3383, 0, 0], ["Ge", "16m", 0.1819, 0.1819, 0.3957]], "relaxed_in": "r²SCAN", "starting_structure": "a calculated one from the Materials Project"}, "ground_state": {"method": "r²SCAN", "program": "dft", "energy_above_hull_meV_per_atom": 144, "magnetic_order": "none"}, "notes_on_the_results": {"notes": ["No value is given. Its phonons are real at the calculated wavevectors but come out imaginary between them, as they do in a crystal that is nearly unstable, or on a mesh that is too coarse. There were 2 runs, in which the phonons' mesh, the k-points and the Fermi surface's mesh stood for supercells of the following widths. At 12, 36 and 97 Å, some phonons came out imaginary between the calculated wavevectors, and λ was 1.01. At 16, 31 and 93 Å, some phonons came out imaginary between the calculated wavevectors, and λ was 1.31. No larger mesh was tried, by our limits on a calculation's memory and time.", "The run's numbers follow all the same. They may be far off.", "By the Boltzmann equation, phonons give a perfect crystal 73.7 μΩ cm at 300 K, as the inverse of its mean conductivity. It is 54.5 in the plane of a and b, and 248 along c.", "Carriers, in r²SCAN: a plasma energy of 4.84 eV, 0.34 states per eV per atom at the Fermi level, and a root mean square speed of 0.77 × 10⁶ m/s. The plasma energy is a root mean square over directions. It is 5.64 in the plane of a and b, and 2.60 along c.", "Scattering: λ = 1.31, and λ_tr = 1.48 with each collision counted by how much it turns the current. Half of λ_tr comes from phonons under 7.4 meV. The lifetime, by Drude's formula, is 2.83 fs.", "In μΩ cm, the resistivity is 1207 λ_tr over the square of the plasma energy in eV, times 0.99 for how fully 300 K excites the phonons, and times 0.98 for the rest: the current favours the states that scatter least, and the bands change within kT of the Fermi level. With only the temperature and the phonons' excitation changed, as in Ziman's formula, it rises by 0.342% per K at 300 K, and falls to 16.2 μΩ cm at 77 K, where that formula errs high. Half of the resistivity at 77 K comes from phonons under 6.5 meV.", "The mean free path, weighted by the current, is 2.49 nm. That is so short that a real crystal's resistivity would begin to saturate, below this value. A square wire 8 nm wide along a, the best of three directions at right angles, would have 60.6 μΩ cm, if its walls scatter every electron diffusely. Wires in other directions may differ: in our two tests on cubic metals, they gave up to 7% more in NiAl, and about twice as much in ReO₃.", "By Drude's formula, the resistivity is scaled from the plasma energy on the Fermi surface's mesh to the converged one. The mean free path isn't scaled, and its change with the mesh isn't given. With an eighth of the points on the mesh for the Fermi surface, the resistivity comes out 1% higher, and changes by up to 4% along single directions, and the wire's differs by 2%. The full mesh's density of states is within 3% of the converged one. These numbers are from the run at 16, 31 and 93 Å. The usual correction of the interpolated phonons, from a finer mesh of k-points, couldn't be had, so they are interpolated plainly, which can put λ a fifth or more off.", "Its λ is over 1.3, and one so large is often overstated. In our test, three compounds with one got about two to four times the λ that measurements give. The resistivity rises with λ.", "The remaining notes are on the crystal's structure and ground state.", "Another structure of this formula, one built by analogy with a form of BaGe₃, in space group P6_3/mmc, lies 11 meV per atom below the crystal."]}, "run_times": {"this_property": ["r²SCAN single point, 2 runs (16 atoms): 10 s (3×3×3 k-mesh) and 15 s (245 k-points) on 4 vCPUs (Intel Xeon).", "r²SCAN relaxation (16 atoms, 5×5×5 k-mesh, 7 steps): 29 s on 4 vCPUs (Intel Xeon 6975P-C).", "r²SCAN relaxation (16 atoms, 245 k-points, 5 steps): 4 s on one H100 GPU.", "r²SCAN DFPT electron–phonon coupling with its ground state, Boltzmann resistivity and Eliashberg equations, 2 runs (16 atoms): 8.3 min (4×4×4 k-mesh, 2×2×2 q-mesh, 12×12×12 fine k- and q-mesh) and 71 min (243 k-points, 9-point q-mesh, 4,608-point fine k- and q-mesh) on 60 vCPUs (Intel Xeon).", "Together these used 80 vCPU-hours and 4 s of an H100."]}}